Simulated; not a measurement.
{"formula": "Mg2NbPt3Sb3", "space_group": "Cc", "property": "effective masses", "method": {"name": "r²SCAN without spin–orbit coupling or phonons, as the bare bands' conductivity masses, averaged over each edge's carriers at 300 K", "program": "The DFT code and BoltzTraP2 26.3.1", "known_error": "In our tests against HSE06 with spin–orbit coupling, r²SCAN's mean masses were 8% off for the electrons of 12 semiconductors and 13% off for the holes of nine, which were mostly too light."}, "notes": ["A carrier's mass is the harmonic mean over directions.", "The distance to the next band is the least at one k-point, among the states within 0.1 eV of the edge.", "A density-of-states mass gives the effective density of states at 300 K, and can lie under the conductivity mass where a band isn't parabolic.", "Spin–orbit coupling on its heavy atoms can change the masses markedly.", "The remaining notes are on the crystal's structure and ground state.", "With spin–orbit coupling a gap in r²SCAN is usually too narrow, so it needn't be nearer the real one than the gap without."], "caution": "The crystal's structure or ground state is in some doubt; see the notes after the results.", "values": {"electron_mass_mₑ": 0.65, "electron_masses_by_direction_mₑ": {"at 7° from a": 0.44, "along b": 0.8, "at 7° from the normal to the ab plane": 0.93}, "electron_density_of_states_mass_mₑ": 0.54, "effective_density_of_conduction_states_at_300_K_per_cm3": 1e+19, "conduction_bottom_at": "Γ", "distance_to_the_next_conduction_band_eV": 0.42, "hole_mass_mₑ": 0.58, "hole_masses_by_direction_mₑ": {"at 5° from c": 0.32, "along b": 0.76, "at 5° from the normal to the bc plane": 1.4}, "hole_density_of_states_mass_mₑ": 0.72, "effective_density_of_valence_states_at_300_K_per_cm3": 1.5e+19, "valence_top_at": "Γ", "distance_to_the_next_valence_band_eV": 0.09}, "structure": {"cell": {"a": 7.697, "b": 13.323, "c": 7.701, "beta": 109.51}, "sites": [["Mg", "4a", 0, 0.0833, 0], ["Mg", "4a", 0.0049, 0.2515, 0.5005], ["Nb", "4a", 0.0047, 0.417, 0.0015], ["Pt", "4a", 0.3651, 0.416, 0.1221], ["Pt", "4a", 0.3837, 0.2425, 0.6231], ["Pt", "4a", 0.3882, 0.0755, 0.1353], ["Sb", "4a", 0.243, 0.0849, 0.7547], ["Sb", "4a", 0.2557, 0.2465, 0.25], ["Sb", "4a", 0.2617, 0.412, 0.7486]], "relaxed_in": "r²SCAN", "starting_structure": "a calculated one from the Open Quantum Materials Database"}, "ground_state": {"method": "r²SCAN", "program": "dft", "energy_above_hull_meV_per_atom": 0, "magnetic_order": "none"}, "notes_on_the_results": {"notes": ["The remaining notes are on the crystal's structure and ground state.", "The ground state's band edges weren't searched for again with spin–orbit coupling, so its gap with that may be too wide.", "Without spin–orbit coupling, a narrow gap in r²SCAN of a compound of Sb, Te, Hg or Tl can be too wide as well as too narrow."]}, "run_times": {"this_property": ["r²SCAN single point with band energies, 6 runs (18 atoms, 4×4×4 k-mesh): from 23 s (bands at 52 k-points) to 2.6 min (bands at 320 k-points) on 16 vCPUs, summing to 9.5 min.", "BoltzTraP2, band interpolation and Boltzmann transport (18 atoms, 6 bands, 710 irreducible k-points): 32 s on 4 vCPUs (AMD EPYC).", "Together these used 2.6 vCPU-hours."]}}